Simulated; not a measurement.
{"formula": "MgIr2Sn", "space_group": "P4/mmm", "property": "orbital make-up of the electronic states", "method": {"name": "r²SCAN, with Löwdin's projections of the states", "program": "our DFT code", "known_error": "In our tests on 61 crystals, our DFT code and VASP agreed within 0.05 eV on a centre and 1 point on a share nine times in ten, but another choice of orbitals often changes a share by 10 to 60% of itself, and typically moves a centre by 0.1 eV, or by 0.3 for an early metal's d and 0.7 for a metal's p."}, "notes": ["Our DFT code projects the states on free atoms' orbitals, made orthogonal by Löwdin's method, and our own script averages over energy, so counts and shares are approximate.", "A shell's centre is the mean energy of the middle 80% of its filled states, over all its element's atoms, and its marks are the means around their 10% and 90% points. Its count includes its share of the bonds, so a formally empty shell has one too.", "Energies are from the Fermi level, and states are counted down to −12 eV, or −17 for Sn 5s and Sn 5p. A shell may have gaps between its marks, so its centre is a mean and needn't be a level. Weight in a distant band can pull a mark far out, and the centre too.", "Densities of states are of both spins, and are converged to about 5%, except beside narrow peaks and in dips. Those at the Fermi level are averaged over about 0.1 eV, so beside a steep edge they take in its tail.", "The rest of the states lies in shells that aren't named, such as most elements' outer s, or in no orbital, as between the atoms. Most metals' empty p shells aren't projected on, so their neighbours' counts and shares take in part of that weight.", "These states are calculated without spin–orbit coupling, which would split Ir 5d and Sn 5p."], "caution": "The crystal's structure or ground state is in some doubt; see the notes after the results.", "structure": {"cell": {"a": 3.205, "c": 6.168}, "sites": [["Mg", "1a", 0, 0, 0], ["Ir", "2h", 0.5, 0.5, 0.2514], ["Sn", "1b", 0, 0, 0.5]], "relaxed_in": "r²SCAN", "starting_structure": "a calculated one from the Open Quantum Materials Database"}, "values": {"filled_shells": {"Ir 5d": {"electrons_per_atom": 8.4, "centre_eV": -3.17, "lower_mark_eV": -5.4, "upper_mark_eV": -1.6}, "Sn 5s": {"electrons_per_atom": 1.3, "centre_eV": -9.54, "lower_mark_eV": -11.9, "upper_mark_eV": -5.2}, "Sn 5p": {"electrons_per_atom": 2.7, "centre_eV": -5.39, "lower_mark_eV": -9.0, "upper_mark_eV": -2.1}}, "states_at_the_fermi_level_per_eV_per_atom": 0.5, "mean_states_per_eV_per_atom_in_ranges_from_the_fermi_level": {"−1.5 to 0 eV": 0.27, "−0.3 to 0 eV": 0.27, "0 to 0.3 eV": 0.47, "0 to 1.5 eV": 0.48}, "shares_at_the_fermi_level_percent": {"Ir 5d": 77, "Sn 5p": 8, "Sn 5s": 2, "the rest": 13}, "states_at_the_fermi_level_per_eV_per_atom_of_its_element": {"Ir 5d": 0.78, "Sn 5s": 0.036, "Sn 5p": 0.16}}, "ground_state": {"method": "r²SCAN", "program": "our DFT code", "energy_above_hull_meV_per_atom": 108, "magnetic_order": "none"}, "notes_on_the_results": {"notes": ["Within 1.5 eV of the Fermi level the density of states, per eV and atom and averaged over about 0.1 eV, is highest (0.76) at the lower end of that range. Within 1.5 eV of the Fermi level it is lowest (0.14) at −0.30 eV.", "The remaining notes are on the crystal's structure and ground state.", "Another structure of this formula, one from the Materials Project in space group Fm-3m, lies 90 meV per atom below the crystal."]}, "run_times": {"this_property": ["Our DFT code, r²SCAN single point with density of states (4 atoms, 726 k-points, 4,400-point k-mesh for the density of states): 17 s on 4 vCPUs (Intel Xeon)."]}}